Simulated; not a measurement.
{"formula": "Mg12RhZn6", "space_group": "R-3", "property": "relaxed structure and formation energy", "method": {"name": "r²SCAN", "program": "dft", "known_error": "On alloys and other crystals with few anions or none in our tests, it missed measured formation enthalpies by 0.05 eV per atom and volumes by 1.5% on average. Its competing phases and elements may have used any of our builds. Put on one zero, their energies agreed within 0.13 meV per atom in nine of ten, but about one magnetic run in fifty ended in another state."}, "notes": ["A learned potential took the relaxation's first steps, and DFT finished it. No distortion of lower symmetry was looked for, except any that an order of spins or orbitals brings, so the crystal may be unstable against one.", "The hull is built from a list of measured and predicted phases of these elements, in the same method. Most of those were relaxed by a learned potential and then loosely by DFT, which in a few left the potential's cell as it was.", "In our tests the cohesive energies of 22 transition metals missed by 0.4 eV per atom on average, and a compound carries its elements' errors in proportion.", "The states at the Fermi level are averaged over about 0.1 eV.", "A label such as Mg1 counts that element's sites, in the structure's order.", "The formation energy is relative to hcp Mg, fcc Rh and hcp Zn.", "Our list of phases has no other structure of this formula, so none was compared."], "values": {"formation_energy_eV_per_atom": -0.118, "energy_above_hull_meV_per_atom": 47, "cohesive_energy_eV_per_atom": 1.95, "band_gap_eV": 0.0, "states_at_fermi_level_per_eV_per_atom": 0.32, "unenhanced_sommerfeld_coefficient_mJ_per_K2_per_mol_of_atoms": 0.74, "density_g_per_cm3": 3.69, "volume_Å3_per_atom": 18.63, "magnetic_order": "none", "dimensions_of_bonding": 3, "is_polar": false, "nearest_neighbours_Å": {"Rh–Zn": 2.68, "Mg–Zn": 2.78}, "neighbours": {"Mg1": "5 Zn at 2.78 to 3.33 Å, 1 Rh at 2.78 Å and 6 Mg at 2.88 to 3.28 Å", "Mg2": "4 Zn (1 at 2.83, 2 at 2.88 and 1 at 3.15 Å) and 8 Mg at 2.97 to 3.28 Å", "Rh": "6 Zn at 2.68 Å and 6 Mg at 2.78 Å [icosahedron]", "Zn": "1 Rh at 2.68 Å, 9 Mg at 2.78 to 3.33 Å and 2 Zn at 2.81 Å [distorted icosahedron]"}, "lowest_mixture_of_other_formulas": [{"formula": "MgZn2", "space_group": "P6_3/mmc", "share_of_atoms": 0.474, "formation_energy_eV_per_atom": -0.165, "structure_is_from": "the Materials Project"}, {"formula": "Mg44Rh7", "space_group": "F-43m", "share_of_atoms": 0.384, "formation_energy_eV_per_atom": -0.228, "structure_is_from": "the Materials Project"}, {"formula": "Mg", "share_of_atoms": 0.143}], "energy_above_that_mixture_meV_per_atom": 47}, "structure": {"cell": {"a": 9.822, "c": 12.711}, "sites": [["Mg", "18f", 0.0238, 0.1836, 0.8265], ["Mg", "18f", 0.058, 0.8474, 0.4081], ["Rh", "3a", 0, 0, 0], ["Zn", "18f", 0.0387, 0.4353, 0.7042]], "relaxed_in": "r²SCAN", "before_relaxation": {"source": "a calculated one from the Alexandria database", "space_group": "R-3", "cell": {"a": 9.918, "c": 12.817}, "sites": [["Mg", "18f", 0.0242, 0.1834, 0.8268], ["Mg", "18f", 0.0579, 0.8476, 0.4083], ["Rh", "3a", 0, 0, 0], ["Zn", "18f", 0.0375, 0.4339, 0.7054]]}}, "notes_on_the_results": {"notes": ["No lower state came from starting with parallel spins."]}, "run_times": {"relaxation_and_ground_state": ["The learned potential PET-MAD, first guess at the structure, which DFT may not use (19 atoms): 14 s on 4 vCPUs (AMD EPYC).", "r²SCAN single point, 2 runs (19 atoms): 17 s (108 k-points, light settings) and 35 s (32 k-points, spin-polarised) on 4 vCPUs (Intel Xeon).", "r²SCAN single point, 3 runs (19 atoms): from 6 s to 7 s (both of those: 108 k-points, spin-polarised, light settings) on 16 vCPUs (AMD EPYC), summing to 20 s.", "r²SCAN relaxation, 2 runs (19 atoms, 4 steps): 7 s (108 k-points) and 30 s (250 k-points) on 16 vCPUs.", "r²SCAN single point with band energies (19 atoms, 128 k-points, bands at 112 k-points): 17 s on 16 vCPUs (AMD EPYC).", "Together these used 24 vCPU-minutes."]}}